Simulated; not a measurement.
{"formula": "BaSrIr2", "space_group": "Amm2", "property": "Bader charges", "method": {"name": "r²SCAN, with Bader's analysis of the density", "program": "our DFT code", "known_error": "In our tests on over 100 crystals, our DFT code's and VASP's mean charges of an element differed by 0.01 e in the median, and by about 0.3 e at most, in perchlorates, where our DFT code's match a calculation with all the electrons."}, "notes": ["Sites are numbered by element in the order of the structure's list, and are given only where an element's atoms differ by 0.05 e or more.", "A Bader charge is not an oxidation state: in a salt it's usually smaller, and in an alloy it also counts how the atoms share the space.", "Our own script averages the atoms' charges, and gives any maximum of the density on a bond between two like atoms of a non-metal or metalloid to those atoms.", "Electrons between the atoms, as in an electride, count as an atom's unless the density has a maximum there.", "The values leave out spin–orbit coupling."], "values": {"mean_charges_e": {"Ba": 1.17, "Sr": 1.34, "Ir": -1.25}, "charges_of_unlike_sites_e": {"Ir1": -1.22, "Ir2": -1.29}, "mean_basin_volumes_Å3": {"Ba": 29.1, "Sr": 21.7, "Ir": 33.6}}, "structure": {"cell": {"a": 4.562, "b": 4.89, "c": 10.582}, "sites": [["Ba", "2a", 0, 0, 0], ["Sr", "2b", 0.5, 0, 0.2925], ["Ir", "2a", 0, 0, 0.6891], ["Ir", "2b", 0.5, 0, 0.6167]], "relaxed_in": "r²SCAN", "starting_structure": "a calculated one from the Alexandria database"}, "ground_state": {"method": "r²SCAN", "program": "our DFT code", "energy_above_hull_meV_per_atom": 36, "magnetic_order": "none"}, "run_times": {"this_property": ["Our DFT code, r²SCAN single point with Bader charges (4 atoms, 2,000 k-points): 47 s on 4 vCPUs (AMD EPYC)."]}}